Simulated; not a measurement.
{"formula": "TmCo6Ge6", "space_group": "P6/mmm", "property": "optical response and colour of a metal", "method": {"name": "r²SCAN", "program": "our DFT code", "known_error": "In our tests on 21 metals, its reflectance near 633 nm missed the measured one by 4 percentage points in the median, but by 19 to 28 in copper, TiN and AuAl₂, and in an earlier test by 38 in VN."}, "notes": ["The spectrum is that of independent particles, without local fields or spin–orbit coupling. The free electrons' damping isn't calculated, but taken as 0.1 eV. The transitions between bands are smeared by 0.1 eV, and their lifetimes, which would smooth peaks and dips, are left out.", "A reflectance is a flat surface's at normal incidence, and the colour is that of its mirror reflection in daylight. They and ε are means over polarisations. The film is free-standing and has that mean ε, and the sunlight is AM1.5G. The sphere is far smaller than the wavelength, and a value for a range is a mean over photon energy.", "These are the figures of the magnetic order that is given, and can change much with that order. The plasma energy and colour can be far off if the moments are false. Its magnetic order, with its orbitals, has less symmetry than the structure, and so adds to any difference between polarisations. Domains, or warmth, would average that part out. The 4f electrons of Tm are held in the core, so every transition from or to them is missing.", "The lowest plasmon is taken as the first energy at which ε₁ rises through zero with an ε₂ under 2, or under 5 if that zero is sharp. The strongest peak of energy loss can lie far higher. Over 8 eV ε₁ often grazes zero, so the plasmon can be many eV wide, and another zero could have counted. Its energy hasn't been tested against measurement.", "The remaining notes are on the crystal's structure and ground state.", "Tm is calculated as trivalent, with its 4f electrons held in the core, so their moment and levels are left out. Its PAW file is pslibrary's, regenerated with an added f projector that was set by agreement with VASP.", "r²SCAN puts the magnetic metals Cr, Fe and Co too low in energy beside many of their compounds, so one that has been made can seem unstable, most of all where that element is among its competing phases.", "A non-collinear magnetic order, of which none was calculated, may be lower.", "r²SCAN can give a metal moments that are too large, or that the real one lacks, and can choose the wrong order."], "values": {"unscreened_plasma_energy_of_free_electrons_eV": 2.27, "polarisation_of_plasmon_and_onset": "along c", "lowest_plasmon_eV": 19.27, "interband_onset_eV": null, "reflectance_percent": {"450 nm": 48, "550 nm": 46, "633 nm": 45, "650 nm": 45}, "permittivity_at_633_nm": {"ε1": 6.5, "ε2": 15}, "interband_ε2": {"0.5 eV": 70, "0.75 eV": 53, "1 eV": 39, "1.25 eV": 29, "1.5 eV": 24, "2 eV": 15, "3 eV": 15, "5 eV": 14}, "colour_CIELAB": {"L*": 74, "a*": 0, "b*": -1, "C*": 1}, "sunlight_absorbed_by_an_opaque_piece_percent": 47, "daylight_through_a_10_nm_film_percent": 27, "width_of_hyperbolic_range_eV": null, "absorption_of_a_small_sphere_in_water_um2_per_um3": {"400 to 700 nm": 12, "700 to 1350 nm": 4.8}, "mean_interband_ε2_from_800_to_2500_nm": 43}, "structure": {"cell": {"a": 5.049, "c": 7.758}, "sites": [["Tm", "1a", 0, 0, 0], ["Co", "6i", 0.5, 0, 0.2505], ["Ge", "2c", "1/3", "2/3", 0], ["Ge", "2d", "1/3", "2/3", 0.5], ["Ge", "2e", 0, 0, 0.3444]], "relaxed_in": "r²SCAN", "starting_structure": "a calculated one from the Materials Project"}, "ground_state": {"method": "r²SCAN", "program": "our DFT code", "energy_above_hull_meV_per_atom": 62, "magnetic_order_without_4f_moments": "antiferromagnetic"}, "notes_on_the_results": {"notes": ["The free electrons' plasma energy is 2.27 eV (1.7 across c and 3.1 along c). The plasmon is given for light polarised along c, where the crystal conducts best. That polarisation's ε₁ first rises through zero at 0.23 eV, but with an ε₂ of 109 that is too damped to count as a plasmon. The lowest zero that is sharp, or has little loss, is the plasmon at 19.27 eV.", "Up to 8 eV, the mean ε₂ of the transitions between bands has a local peak of 76 at 0.6 eV. For light polarised along c, the ε₂ of the transitions between bands is already over 1 at 0.3 eV, the lowest energy that is looked at, so no onset is given. A clear window, in which it stays under 1 just above the plasmon, is looked for only where the plasmon lies under 5 eV.", "At 633 nm, depending on the polarisation, it reflects 43% across c and 50% along c, a contrast of 7 points.", "The absorption of a small sphere of it in water has no strong, clear peak between 0.5 and 5 eV, but rises to 36 μm² per μm³ by 5 eV. The sphere's plasmon needs ε₁ near −3.5 and a small ε₂.", "From 0.61 eV to 1.86 eV, ε₁ is negative for one polarisation and positive for another, and that is the widest of several such stretches. But to count as hyperbolic it has to be larger in size than ε₂ in both, and no such range is 0.05 eV wide. Within that stretch it comes nearest at 0.92 eV, where ε is 28 + 34i across c and −41 + 59i along c.", "The order of its spins splits polarisations that the structure makes alike, so its contrast between polarisations and any hyperbolic range may owe something to that order, and aren't given as values."]}, "run_times": {"this_property": ["Our DFT code, r²SCAN single point with independent-particle optics (13 atoms, 600 k-points, 89 empty bands, k·p interpolation between the k-points, spin-polarised): 2.3 h on 16 vCPUs (AMD EPYC)."]}}